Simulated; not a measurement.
{"formula": "Li7Sn2", "space_group": "Cmmm", "property": "Seebeck coefficient against doping and temperature", "of": {"carriers": "electrons"}, "method": {"name": "Boltzmann equation at a constant relaxation time, on HSE06's bands with spin–orbit coupling, as our own script fitted them to its levels and r²SCAN's", "program": "The DFT code and BoltzTraP2 26.3.1", "known_error": "In our tests on five undoped semimetals at 300 K, it had the wrong sign in two, and missed the measured coefficients by 8 to 79 μV/K, while it gave another, Fe₂VAl, a false gap of about 1 eV. In later tests with the DFT code on ScAs and WSi₂, whose bands overlap by over 1 eV, it had the right signs, and missed their small coefficients by up to 7 μV/K. Our only test on a doped crystal whose bands overlap by over 0.1 eV in r²SCAN was Cu₃SbSe₄, which is really a semiconductor, and there it missed measured coefficients by up to 370 μV/K."}, "notes": ["Each mass is that of one parabolic band with as many electrons and the same conductivity or Seebeck coefficient. Those are of the electrons alone, and count the undoped crystal's own among them.", "The values without an axis are for grains of all orientations side by side.", "While one sign of carrier conducts, the coefficient depends on how the relaxation time changes with energy, and not on its length. The second set of values has scattering in proportion to the density of states, which in doped crystals missed measurements by more, nearly always falling short, and sometimes had the wrong sign. Among undoped semimetals it had the measured sign in CoSi, NbP, NbAs, TaAs and ScAs, but on r²SCAN's bands not in Fe₂VAl.", "Doping only moves the Fermi level in the static crystal's bands, which is crude at 10²¹ per cm³. Phonon drag and polarons are left out, and whether the crystal can be so doped or so heated isn't calculated."], "caution": "Some of these results are doubtful; see the notes after them.", "values": {"net_doping_per_cm3": [1e+18, 1e+19, 1e+20, 1e+21], "seebeck_coefficient_microvolt_per_K": {"300 K": [-8, -8, -7, -4], "600 K": [-11, -11, -11, -7], "900 K": [-12, -12, -12, -7]}, "seebeck_coefficient_with_scattering_by_density_of_states_microvolt_per_K": {"300 K": [2, 2, 4, -9], "600 K": [-2, -2, -2, -10], "900 K": [-8, -8, -8, -12]}, "seebeck_coefficient_by_axis_microvolt_per_K": {"a": {"300 K": [-19, -20, -20, -12], "600 K": [-33, -33, -33, -20], "900 K": [-39, -39, -39, -23]}, "b": {"300 K": [-20, -21, -22, -19], "600 K": [-28, -28, -30, -32], "900 K": [-26, -26, -29, -39]}, "c": {"300 K": [-2, -2, 0, 2], "600 K": [-1, -1, 0, 4], "900 K": [1, 1, 1, 6]}}, "conductivity_over_relaxation_time_1e18_per_ohm_m_s": {"300 K": [130, 130, 140, 150], "600 K": [130, 130, 140, 150], "900 K": [140, 140, 140, 150]}, "conductivity_over_relaxation_time_by_axis_1e18_per_ohm_m_s": {"a": {"300 K": [100, 100, 110, 150], "600 K": [110, 110, 110, 140], "900 K": [110, 110, 110, 140]}, "b": {"300 K": [28, 28, 29, 41], "600 K": [29, 29, 30, 41], "900 K": [32, 32, 32, 41]}, "c": {"300 K": [270, 270, 270, 270], "600 K": [270, 270, 270, 270], "900 K": [270, 270, 270, 260]}}, "undoped_seebeck_coefficient_microvolt_per_K": {"300 K": -8, "600 K": -11, "900 K": -12}, "undoped_seebeck_coefficient_with_scattering_by_density_of_states_microvolt_per_K": {"300 K": 2, "600 K": -2, "900 K": -8}, "undoped_seebeck_coefficient_by_axis_microvolt_per_K": {"a": {"300 K": -19, "600 K": -33, "900 K": -39}, "b": {"300 K": -20, "600 K": -27, "900 K": -26}, "c": {"300 K": -2, "600 K": -1, "900 K": 1}}, "undoped_conductivity_over_relaxation_time_1e18_per_ohm_m_s": {"300 K": 130, "600 K": 130, "900 K": 140}, "undoped_conductivity_over_relaxation_time_by_axis_1e18_per_ohm_m_s": {"a": {"300 K": 100, "600 K": 110, "900 K": 110}, "b": {"300 K": 28, "600 K": 29, "900 K": 32}, "c": {"300 K": 270, "600 K": 270, "900 K": 270}}, "undoped_carriers_of_each_sign_per_cm3": {"300 K": 1.3e+21, "600 K": 1.3e+21, "900 K": 1.4e+21}, "fermi_level_above_the_conduction_band_bottom_eV": {"300 K": [0.65, 0.65, 0.67, 0.79], "600 K": [0.65, 0.65, 0.66, 0.79], "900 K": [0.65, 0.65, 0.66, 0.79]}, "conductivity_mass_in_electron_masses": {"300 K": [0.71, 0.71, 0.72, 0.79], "600 K": [0.71, 0.72, 0.72, 0.81], "900 K": [0.73, 0.73, 0.74, 0.83]}, "seebeck_mass_in_electron_masses": {"300 K": [0.86, 0.86, 0.88, 0.73], "600 K": [0.77, 0.77, 0.77, 0.65], "900 K": [0.68, 0.68, 0.69, 0.58]}, "highest_power_factor_over_relaxation_time_1e10_W_per_m_K2_s": {"300 K": 0.78, "600 K": 1.7, "900 K": 1.9}, "doping_at_that_power_factor_per_cm3": {"300 K": 1e+17, "600 K": 2e+20, "900 K": 2e+20}, "seebeck_coefficient_at_that_power_factor_microvolt_per_K": {"300 K": -8, "600 K": -11, "900 K": -12}, "overlap_of_these_bands_eV": 1.62}, "structure": {"cell": {"a": 9.786, "b": 13.825, "c": 4.713}, "sites": [["Li", "2a", 0, 0, 0], ["Li", "2c", 0.5, 0, 0.5], ["Li", "4g", 0.3443, 0, 0], ["Li", "4j", 0, 0.1737, 0.5], ["Li", "8p", 0.186, 0.1582, 0], ["Li", "8q", 0.1576, 0.3399, 0.5], ["Sn", "4h", 0.1617, 0, 0.5], ["Sn", "4i", 0, 0.3186, 0]], "relaxed_in": "r²SCAN", "starting_structure": "a measured one from the Crystallography Open Database"}, "ground_state": {"method": "r²SCAN", "program": "dft", "energy_above_hull_meV_per_atom": 3, "magnetic_order": "none"}, "notes_on_the_results": {"notes": ["The bands are r²SCAN's, corrected by a fit to HSE06's own levels at 45 k-points. Near the edges the fit misses a point that is left out of it by about 4 meV, on average.", "The bands have an overlap of 1.62 eV, against an overlap of 1.53 eV in r²SCAN with spin–orbit coupling. A narrow gap or an overlap can change much with the method, and these results with it. HSE06 was made self-consistent on a thin k-mesh, which can widen a narrow gap by about 0.05 eV.", "Within 0.3 eV of their bottom, the conduction bands have minima at a point near k = (0.42, 0, 0.5) (2 valleys). Here k is in the reciprocal axes of the conventional cell. Valleys with a barrier of under 15 meV between them count as one.", "BoltzTraP2 interpolated the bands from 672 k-points that symmetry leaves distinct, and misses further points in and around the overlap by about 3 meV.", "If the real crystal has a gap, even HSE06 may leave it too narrow or closed, since the structure was relaxed without one, which can move the bonds that set it.", "The undoped crystal's own electrons and holes change the coefficient by 10 μV/K or more up to 10²¹ per cm³ at 300 K, up to 10²¹ at 600 K and up to 10²¹ at 900 K, and the second set's often at heavier doping and lower temperature too. Those values hang on the overlap, and on giving electrons and holes the same relaxation time.", "The undoped values hang on the overlap, and the coefficient above all on the assumption that electrons and holes have the same relaxation time. At 300 K the two sets disagree even in its sign, so the bands alone don't settle it.", "The highest power factor is sought among the dopings of 10¹⁷ to 10²¹ per cm³ that give the coefficient the carriers' own sign, and leave the Fermi level within 0.5 eV of the overlap. At 300 K it is still rising at one of those limits. At 300, 600 and 900 K its coefficient is under 100 μV/K in size, so the carriers' own conduction of heat would leave a poor thermoelectric."]}, "run_times": {"this_property": ["r²SCAN+SOC single point with band energies, 11 runs (18 atoms, 168 k-points): from 15 s (bands at 4 k-points) to 90 s (bands at 125 k-points) on 16 vCPUs, summing to 9.6 min.", "Gaussian-process model of a hybrid's correction to the bands, 3 runs: 1 to 2 s each on 4 vCPUs (AMD EPYC), summing to 5 s.", "HSE06+SOC single point with band energies, 2 runs (18 atoms, 12 k-points, light settings): 1.9 min (bands at 22 k-points) and 2.3 min (bands at 17 k-points) on 16 vCPUs.", "BoltzTraP2, band interpolation and Boltzmann transport (18 atoms, 13 bands, 672 irreducible k-points): 17 s on 4 vCPUs (AMD EPYC).", "BoltzTraP2, band interpolation and search for valleys (18 atoms, 13 bands, 672 irreducible k-points): 11 s on 4 vCPUs (AMD EPYC).", "Together these used 3.7 vCPU-hours."]}}